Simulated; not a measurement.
{"formula": "Ni2PdTiO6", "space_group": "R3", "property": "relaxed structure and formation energy", "method": {"name": "r²SCAN+U (U = 2.4 eV on Ni and 1.4 eV on Ti)", "program": "our DFT code", "known_error": "On oxides and halides with a U in our tests, it missed measured formation enthalpies by 0.03 eV per atom and volumes by 1% on average. Its competing phases and elements may have used one too. Put on one zero, their energies agreed within 0.13 meV per atom in nine of ten, but about one magnetic run in fifty ended in another state."}, "notes": ["A learned potential took the relaxation's first steps, and DFT finished it. No distortion of lower symmetry was looked for, except any that an order of spins or orbitals brings, so the crystal may be unstable against one.", "The hull is built from a list of measured and predicted phases of these elements, in the same method. Most of those were relaxed by a learned potential and then loosely by DFT, which in a few left the potential's cell as it was.", "The energies of the metals with a U, and of O₂, F₂ and Cl₂, each have a shift that is fitted to measured formation enthalpies.", "A label such as Ni1 counts that element's sites, in the structure's order.", "Our list of phases has no other structure of this formula, so none was compared.", "In our tests on oxides of divalent Mn or Ni, the gap in r²SCAN with a U was mostly too narrow, by up to 1.8 eV.", "r²SCAN+U can choose the wrong magnetic order, or give one to a crystal that really has none."], "values": {"formation_energy_eV_per_atom": -1.618, "energy_above_hull_meV_per_atom": 53, "band_gap_eV": 1.17, "gap_is_direct": false, "least_direct_gap_eV": 1.28, "density_g_per_cm3": 6.01, "volume_Å3_per_atom": 10.15, "magnetic_order": "ferrimagnetic", "kind_of_order_is_decided_in_this_method": true, "net_moment_μB_per_formula_unit": 0.0, "dimensions_of_bonding": 3, "is_polar": true, "nearest_neighbours_Å": {"Ti–O": 1.89, "Ni–O": 1.99, "Pd–O": 1.99}, "neighbours": {"Ni1": "6 O (3 at 2.04 and 3 at 2.07 Å) [NiO₆ octahedron, angles 80 to 101°]", "Ni2": "6 O (3 at 1.99 and 3 at 2.15 Å) [NiO₆ octahedron, angles 79 to 104°]", "Pd": "6 O (3 at 1.99 and 3 at 2.04 Å) [PdO₆ octahedron, angles 84 to 96°]", "Ti": "6 O (3 at 1.89 and 3 at 2.08 Å) [TiO₆ octahedron, angles 80 to 100°]", "O1": "1 Ti at 1.89 Å, 2 Ni at 2.04 and 2.15 Å and 1 Pd at 2.04 Å", "O2": "1 Pd at 1.99 Å, 2 Ni at 1.99 and 2.07 Å and 1 Ti at 2.08 Å"}, "shortest_distances_of_other_pairs_Å": {"Ni–Pd": 2.76, "Ni–Ti": 2.78, "Pd–Ti": 3.64, "Ni–Ni": 3.65}, "lowest_mixture_of_other_formulas": [{"formula": "NiPdO3", "space_group": "R-3", "share_of_atoms": 0.5, "formation_energy_eV_per_atom": -0.86, "structure_is_by_analogy": true}, {"formula": "NiTiO3", "space_group": "R-3", "share_of_atoms": 0.5, "formation_energy_eV_per_atom": -2.482, "structure_is_from": "the Materials Project"}], "energy_above_that_mixture_meV_per_atom": 53}, "structure": {"cell": {"a": 5.054, "c": 13.764}, "sites": [["Ni", "3a", 0, 0, 0], ["Ni", "3a", 0, 0, 0.4931], ["Pd", "3a", 0, 0, 0.6936], ["Ti", "3a", 0, 0, 0.2019], ["O", "9b", 0.0315, 0.6852, 0.2658], ["O", "9b", 0.037, 0.3549, 0.7672]], "relaxed_in": "r²SCAN+U (U = 2.4 eV on Ni and 1.4 eV on Ti)", "before_relaxation": {"source": "a calculated one from the Alexandria database", "space_group": "R3", "cell": {"a": 5.113, "c": 13.879}, "sites": [["Ni", "3a", 0, 0, 0], ["Ni", "3a", 0, 0, 0.4927], ["Pd", "3a", 0, 0, 0.6943], ["Ti", "3a", 0, 0, 0.2027], ["O", "9b", 0.0304, 0.6863, 0.2664], ["O", "9b", 0.039, 0.3564, 0.7684]]}}, "repeats": [{"of": "relaxation and ground state", "report": ["VASP relaxed Ni₂PdTiO₆ again in r²SCAN+U, from our DFT code's structure but with its own starting spins, with VASP's own PAW files. Our DFT code's values are in brackets.", "It has space group R3, with a = 5.053 Å (5.054 Å), c = 13.767 Å (13.764 Å), and no atom shifted by more than 0.012 Å within the cell.", "Formation energy: −1.626 eV per atom (−1.618).", "Volume: 10.15 Å³ per atom (10.15).", "Gap: 1.11 eV (1.17).", "Net moment: 0.00 μB per formula unit (0.00).", "Largest site moment: 1.68 μB (1.67).", "VASP's U acts within its atomic spheres, on other orbitals than our DFT code's, so the codes differ more than they would without a U. VASP's fitted energies for Ni, Ti and O were matched to our DFT code's results, so the formation energies agree partly by construction.", "Magnetism: ferrimagnetic, with no net moment. Its opposed Ni moments are equal, as in an antiferromagnet, and it counts as ferrimagnetic only because no symmetry relates their sites. Spins are opposed in all of the Ni1–Ni2 pairs at 3.66 Å and in all at 3.77 Å. The moments within atomic spheres, whose radii are about 0.4 of each atom's shortest bond and so grow with it, are Ni1 1.68, Ni2 −1.66 μB.", "This is the lowest state found from nine collinear starts. On the structure relaxed from parallel spins, rougher runs with fewer k-points give the states these energies in meV per Ni, by the share of Ni1–Ni2 pairs that are opposed: this order (all at 3.66 Å and all at 3.77 Å), −7.5; none at 3.66 Å and all at 3.77 Å, −5.3; 2/3 at 3.66 Å and 2/3 at 3.77 Å, −4.6; all at 3.66 Å and none at 3.77 Å, −4.1; parallel, 0. With each relaxed and with the full k-points, this state lies 8.3 meV per Ni below parallel spins. The list leaves out further states, from −3.5 up."], "run_times": {"this_calculation": ["The learned potential PET-OMat, finite-difference Hessian to precondition DFT's relaxation, 2 runs (10 atoms): 9 to 11 s each on 4 vCPUs."]}}], "notes_on_the_results": {"notes": ["The formation energy is relative to Ni's fitted energy, fcc Pd (ferromagnetic in r²SCAN, unlike the real metal; the moments lower it by about 10 meV per atom), Ti's fitted energy and O₂'s fitted energy.", "Its opposed Ni moments are equal, as in an antiferromagnet, and it counts as ferrimagnetic only because no symmetry relates their sites.", "Occupations of the d shells' natural orbitals, out of 1 for each spin, with U = 2.4 eV on Ni and 1.4 eV on Ti: Ni1, majority 1.00 × 2, 0.99 × 3 and minority 0.99 × 3, 0.16 × 2; Ni2, majority 0.99 × 5 and minority 0.99 × 3, 0.16 × 2; Ti, majority 0.29 × 2, 0.17 × 2, 0.16 and minority 0.29 × 2, 0.17, 0.16 × 2.", "The band gap is indirect, from a point near k = (0.36, 0.28, 0.49) to a point near k = (0.25, −0.21, 0.46). Both edges of the gap belong to the spin of the positive moments. The least direct gap within one spin lies at the zone-boundary point k = (0, 0.5, 1). Here k is in the reciprocal axes of the conventional cell."]}, "run_times": {"relaxation_and_ground_state": ["The learned potential PET-OMat, first guess at the structure, which DFT may not use (10 atoms): 11 s on 4 vCPUs (AMD EPYC).", "Our DFT code, r²SCAN+U single point, 8 runs: from 9 s (10 atoms, 98 k-points, light settings) to 21 s (20 atoms, 49 k-points, spin-polarised, light settings) on 4 vCPUs (AMD EPYC), summing to 1.9 min.", "Our DFT code, r²SCAN+U single point, 6 runs (spin-polarised): from 12 s (20 atoms, 54 k-points, light settings) to 18 s (10 atoms, 432 k-points) on 16 vCPUs (AMD EPYC), summing to 93 s.", "Our DFT code, r²SCAN+U relaxation, 3 runs (spin-polarised): from 11 s (10 atoms, 98 k-points, 6 steps) to 27 s (20 atoms, 54 k-points, 5 steps) on 16 vCPUs (AMD EPYC), summing to 52 s.", "Our DFT code, r²SCAN+U single point with band energies, 2 runs (10 atoms, 432 k-points, spin-polarised): 12 s (bands at 37 k-points) and 15 s (bands at 93 k-points) on 16 vCPUs (AMD EPYC).", "Together these used 54 vCPU-minutes."]}}